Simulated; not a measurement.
{"formula": "SmPd3S4", "space_group": "Pm-3n", "property": "optical response and colour of a metal", "method": {"name": "r²SCAN", "program": "our DFT code", "known_error": "In our tests on 21 metals, its reflectance near 633 nm missed the measured one by 4 percentage points in the median, but by 19 to 28 in copper, TiN and AuAl₂, and in an earlier test by 38 in VN."}, "notes": ["The spectrum is that of independent particles, without local fields or spin–orbit coupling. The free electrons' damping isn't calculated, but taken as 0.1 eV. The transitions between bands are smeared by 0.1 eV, and their lifetimes, which would smooth peaks and dips, are left out.", "A reflectance is a flat surface's at normal incidence, and the colour is that of its mirror reflection in daylight. They and ε are means over polarisations. The film is free-standing and has that mean ε, and the sunlight is AM1.5G. The sphere is far smaller than the wavelength, and a value for a range is a mean over photon energy.", "The 4f electrons of Sm are held in the core, so every transition from or to them is missing.", "The lowest plasmon is taken as the first energy at which ε₁ rises through zero with an ε₂ under 2, or under 5 if that zero is sharp. The strongest peak of energy loss can lie far higher. Over 8 eV ε₁ often grazes zero, so the plasmon can be many eV wide, and another zero could have counted. Its energy hasn't been tested against measurement.", "The remaining notes are on the crystal's structure and ground state.", "Sm is calculated as trivalent, with its 4f electrons held in the core, so their moment and levels are left out. Its PAW file is pslibrary's, regenerated with an added f projector that was set by agreement with VASP."], "values": {"unscreened_plasma_energy_of_free_electrons_eV": 2.5, "lowest_plasmon_eV": 19.24, "interband_onset_eV": null, "reflectance_percent": {"450 nm": 38, "550 nm": 37, "633 nm": 44, "650 nm": 43}, "permittivity_at_633_nm": {"ε1": 10, "ε2": 16}, "interband_ε2": {"0.5 eV": 23, "0.75 eV": 7.4, "1 eV": 2.4, "1.25 eV": 5.7, "1.5 eV": 6.2, "2 eV": 16, "3 eV": 9.4, "5 eV": 8.0}, "colour_CIELAB": {"L*": 69, "a*": 5, "b*": 2, "C*": 5}, "sunlight_absorbed_by_an_opaque_piece_percent": 62, "daylight_through_a_10_nm_film_percent": 36, "absorption_of_a_small_sphere_in_water_um2_per_um3": {"400 to 700 nm": 14, "700 to 1350 nm": 4.3}, "mean_interband_ε2_from_800_to_2500_nm": 7.5}, "structure": {"cell": {"a": 6.706}, "sites": [["Sm", "2a", 0, 0, 0], ["Pd", "6c", 0.25, 0, 0.5], ["S", "8e", 0.25, 0.25, 0.25]], "relaxed_in": "r²SCAN", "starting_structure": "a calculated one from the Materials Project"}, "ground_state": {"method": "r²SCAN", "program": "our DFT code", "energy_above_hull_meV_per_atom": 0, "magnetic_order_without_4f_moments": "none"}, "notes_on_the_results": {"notes": ["The mean ε₁ first rises through zero at 0.90 eV, but with an ε₂ of 4.2 that is too damped to count as a plasmon. With such a loss a zero counts only if its width is under a fifth of its energy, and this one's width is 0.20 eV, which depends on the assumed damping. The lowest zero that is sharp, or has little loss, is the plasmon at 19.24 eV.", "Up to 8 eV, the mean ε₂ of the transitions between bands has local peaks of 16 at 2.0 eV and 11 at 4.6 eV. It is already over 1 at 0.3 eV, the lowest energy that is looked at, so no onset is given. A clear window, in which it stays under 1 just above the plasmon, is looked for only where the plasmon lies under 5 eV.", "Between 0.5 and 5 eV, a small sphere of it in water absorbs with its most prominent peak at 0.86 eV, where its cross-section for each volume is 17 μm² per μm³ and ε is −1.9 + 5.0i. By 5 eV that cross-section has risen further, to 47. The sphere's plasmon needs ε₁ near −3.5 and a small ε₂."]}, "run_times": {"this_property": ["Our DFT code, r²SCAN single point with independent-particle optics (16 atoms, 256 k-points, 128 empty bands): 50 min on 4 vCPUs (AMD EPYC)."]}}